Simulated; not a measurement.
{"formula": "KY3Ag2Se6", "space_group": "C2/m", "property": "spin–orbit splittings at the band edges", "method": {"name": "r²SCAN with spin–orbit coupling", "program": "dft", "known_error": "In our tests on 11 semiconductors with no atom heavier than tellurium, r²SCAN's split-off energies were typically 5% under the measured ones (in Carrier and Wei, arXiv:cond-mat/0403409), while its gaps are usually too narrow, and its spin splittings have had only one test against measurement (Sakano et al., arXiv:1205.3005)."}, "notes": ["The bands, and so the gap, were made self-consistent with spin–orbit coupling, with no atom moved.", "The crystal has an inversion, which with time reversal keeps every level twofold, so no band's spins are split.", "Coordinates of k are in the reciprocal axes of the conventional cell.", "The remaining notes are on the crystal's structure and ground state.", "r²SCAN+rVV10 puts Cu's and Ag's filled d levels too high, so such a compound's gap is typically 0.6 to 1.1 eV too narrow, and can close."], "structure": {"cell": {"a": 18.871, "b": 4.127, "c": 8.186, "beta": 105}, "sites": [["K", "2a", 0, 0, 0], ["Ag", "4i", 0.3125, 0, 0.6763], ["Y", "2c", 0, 0, 0.5], ["Y", "4i", 0.3294, 0, 0.1828], ["Se", "4i", 0.1601, 0, 0.5622], ["Se", "4i", 0.1741, 0, 0.072], ["Se", "4i", 0.4846, 0, 0.2627]], "relaxed_in": "r²SCAN+rVV10", "starting_structure": "a calculated one from the Alexandria database"}, "values": {"r²SCAN_gap_without_the_coupling_eV": 1.97, "r²SCAN_gap_with_the_coupling_eV": 1.93, "valence_top_at": "zone-boundary point k = (1, 0, −0.5)", "conduction_bottom_at": "zone-boundary point k = (1, 0, 0)", "valence_spin_splitting_meV": 0, "valence_spin_splitting_coefficient_α_eV_Å": 0, "conduction_spin_splitting_meV": 0, "conduction_spin_splitting_coefficient_α_eV_Å": 0}, "ground_state": {"method": "r²SCAN+rVV10", "program": "dft", "energy_above_hull_meV_per_atom": 58, "magnetic_order": "none"}, "notes_on_the_results": {"notes": ["Without the coupling, neither edge is a threefold level that lies clear of the other bands, so no split-off energy is given."]}, "run_times": {"this_property": ["r²SCAN single point, 2 runs (12 atoms): 10 s (36 k-points) and 20 s (135 k-points) on 4 vCPUs (Intel Xeon).", "r²SCAN single point with band energies (12 atoms, 36 k-points, bands at 87 k-points): 6 s on 16 vCPUs (AMD EPYC).", "r²SCAN single point with band energies, 3 runs (12 atoms, 36 k-points): from 11 s (bands at 11 k-points) to 23 s (bands at 45 k-points) on 4 vCPUs (Intel Xeon), summing to 47 s.", "r²SCAN+SOC single point with band energies (12 atoms, 36 k-points, with a search for the band edges over many further k-points): 10 s on 16 vCPUs (AMD EPYC).", "Together these used 9.4 vCPU-minutes."]}}